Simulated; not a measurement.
{"reaction": "SbCl2(NH2) → SbCl2 + NH2", "what": "Loss of NH2 from amidodichloroantimony as a radical, in the gas", "ligands": {"NH2": "amido"}, "about": "Each species is calculated as one uncharged molecule in vacuum, in its lowest form found, whatever its form in a real solid, liquid or vapour. Molecules are chosen to fill series, and some have never been made.", "series": ["Loss of NH2 from MCl2(NH2) as a radical, in the gas", "Loss of X from SbCl2X as a radical, in the gas", "Loss of NH2 from Sb(NH2)Z2 as a radical, in the gas"], "method": {"program": "The DFT code, in Gaussian basis sets, with all electrons and scalar relativity (X2C).", "structures": "Shapes, conformers and spins were searched with the learned potential OrbMol-v2. The lowest few of each spin were then relaxed in PBE0-D3(BJ), which also gave the harmonic vibrations. That used x2c-TZVPPall on C and H, and the energies' basis on other atoms.", "energies": "Single points on those structures, each with a search for lower electronic states, in x2c-TZVPPall (quadruple zeta from K on) with added diffuse functions, and with no counterpoise correction. Open shells are unrestricted, and so is a singlet where that lowers it. Each species has the spin that is lowest in ωB97M-V, which is the main method. ωB97M(2) is a double hybrid.", "CCSD(T)": "On restricted Hartree–Fock orbitals, in x2c-TZVPPall, plus MP2's change on going to x2c-QZVPPall with added diffuse functions. Hf to Hg instead have cc-pwCVTZ-PP and cc-pwCVQZ-PP, with core potentials. The valence is correlated, with any shells just under it, and the rest is frozen. It isn't extrapolated to a complete basis.", "thermal_terms": "An ideal gas at 1 bar, of rigid rotors with PBE0-D3(BJ)'s unscaled harmonic vibrations. The entropy of modes under about 100 cm⁻¹ is damped by Grimme's formula. Only one conformer counts, so entropies and free energies of floppy molecules are rough. All the methods share these terms, and the spin–orbit shift.", "charges_and_bond_orders": "Intrinsic charges and spin populations come from the DFT code's own form of intrinsic atomic orbitals, and bond orders are Wiberg–Mayer indices in similar orbitals.", "spin_orbit_coupling": "Its shift is that of self-consistent two-component PBE0, in a triple-zeta basis with spin–orbit core potentials on heavy atoms. A light degenerate radical has its first-order lowering instead, and a free F, Cl or Br atom has its hydride's shift plus that lowering (an atom's from the DFT code's built-in PBE atom)."}, "check_against_measurements": "This reaction counts as unchecked, as the check had too few cases like it. On 36 measured main-group bond enthalpies (nearly all to H, halogens or alkyls, and none of them to Ga or In), ωB97M-V is off by a mean of 10 kJ/mol (3.1%), and passes the marks that were set beforehand.", "check_of_the_search": "Of 139 random reactions that were searched again, with 2.5 times the effort and other random starts, 0 of 263 species and 2 of 32 saddles came out over 4 kJ/mol lower. The largest fall in a barrier was 41 kJ/mol (13%). The reaction enthalpies moved by a mean of 0.1 kJ/mol (0.04%). That leaves out 1 whose repeat hadn't ended.", "products_less_reactants": {"enthalpy_at_298_K_kJ_per_mol": {"ωB97M-V": 281.8, "PBE0-D3(BJ)": 275.3, "r²SCAN-D4": 268.2, "ωB97M(2)": 289.6, "CCSD(T)": 280.5}, "agreement": "The 5 values agree on its sign. They span 21 kJ/mol, or 8% of ωB97M-V's.", "its_parts_kJ_per_mol": {"ωB97M-V electronic energy": 296.2, "spin–orbit shift": -1.6, "PBE0-D3(BJ) zero-point energy": -16.9, "heating to 298 K": 4.1}, "PBE0-D3(BJ)_entropy_at_298_K_J_per_mol_K": 150, "ωB97M-V_Gibbs_energy_at_1_bar_kJ_per_mol": {"298 K": 237, "500 K": 207, "700 K": 177}, "D3(BJ)_dispersion's_part_of_PBE0's_value_kJ_per_mol": 6.9}, "the_broken_bond_in_PBE0-D3(BJ)": {"ligand": "NH2", "distances_Å": {"Sb–N": 1.997}, "bond_order": 0.94, "relaxed_force_constant_N_per_m": 276, "ligand's_intrinsic_charge_e": -0.33, "ligand's_Bader_charge_e": -0.48, "electronic_energy_to_part_the_unrelaxed_fragments_kJ_per_mol": 292, "their_relaxation_afterwards_kJ_per_mol": {"the rest": -1, "the ligand": -3}}, "ceilings_on_the_rate": {"method": "A rough ceiling, as no path was searched: the equilibrium constant, times the rate at which the two products would rejoin if every collision of hard spheres 5 Å across did so, and at most kT/h. A barrier to rejoining, a change of spin or the need to line up makes the real rate lower, perhaps by powers of ten. It's the forward rate alone, in the high-pressure limit, so a small molecule at a reactor's pressure can be far slower, and a surface far faster. The rates aren't checked against measurements, and an error of 10 kJ/mol changes one 8-fold at 300 °C. The methods share their entropies, whose error can be tenfold too, and isn't in the spread.", "200 °C": {"log10_of_the_rate_per_s": {"ωB97M-V": -13.3, "PBE0-D3(BJ)": -12.6, "r²SCAN-D4": -11.8, "ωB97M(2)": -14.1, "CCSD(T)": -13.1}, "spread_across_methods_in_powers_of_ten": 2.4, "in_ωB97M-V": {"set_by": "the products' parting", "ΔH_kJ_per_mol": 281, "log10_of_the_prefactor_of_exp(−ΔH/RT)_per_s": 17.7}}, "300 °C": {"log10_of_the_rate_per_s": {"ωB97M-V": -7.9, "PBE0-D3(BJ)": -7.3, "r²SCAN-D4": -6.7, "ωB97M(2)": -8.6, "CCSD(T)": -7.8}, "spread_across_methods_in_powers_of_ten": 2.0, "in_ωB97M-V": {"set_by": "the products' parting", "ΔH_kJ_per_mol": 280, "log10_of_the_prefactor_of_exp(−ΔH/RT)_per_s": 17.6}}, "400 °C": {"log10_of_the_rate_per_s": {"ωB97M-V": -4.1, "PBE0-D3(BJ)": -3.7, "r²SCAN-D4": -3.1, "ωB97M(2)": -4.8, "CCSD(T)": -4.1}, "spread_across_methods_in_powers_of_ten": 1.7, "in_ωB97M-V": {"set_by": "the products' parting", "ΔH_kJ_per_mol": 279, "log10_of_the_prefactor_of_exp(−ΔH/RT)_per_s": 17.5}}}, "species": [{"species": "SbCl2(NH2)", "name": "amidodichloroantimony", "formula": "H2Cl2NSb", "spin": "singlet", "starts_relaxed": {"by the learned potential": 24, "by DFT, until clearly higher": 3}, "in_PBE0-D3(BJ)": {"bonds_to_the_centre": [{"ligand": "Cl", "count": 1, "distances_Å": {"Sb–Cl": 2.368}, "bond_order": 0.79, "relaxed_force_constant_N_per_m": 190, "ligand's_intrinsic_charge_e": -0.41}, {"ligand": "Cl", "count": 1, "distances_Å": {"Sb–Cl": 2.34}, "bond_order": 0.85, "relaxed_force_constant_N_per_m": 215, "ligand's_intrinsic_charge_e": -0.38}, {"ligand": "NH2", "count": 1, "distances_Å": {"Sb–N": 1.997}, "bond_order": 0.94, "relaxed_force_constant_N_per_m": 276, "ligand's_intrinsic_charge_e": -0.33}], "angles_degrees": {"Cl–Sb–Cl": [96], "Cl–Sb–N": [93, 101]}, "centre's_charge_e": {"intrinsic": 1.12, "Bader": 1.62}, "dipole_moment_D": 2.68, "highest_filled_level_eV": -8.15, "orbital_gap_eV": 6.43, "zero_point_energy_kJ_per_mol": 72.5, "entropy_at_298_K_J_per_mol_K": 355, "strongest_harmonic_infrared_bands_[cm⁻¹,km/mol]": [[343, 78], [368, 49], [520, 184], [1549, 29], [3647, 27]], "atoms_Å": "Sb 0.000 0.000 0.000; Cl -1.875 0.349 -1.404; Cl 1.367 -0.963 -1.637; N -0.451 -1.771 0.805; H -0.659 -2.497 0.132; H -1.179 -1.743 1.508"}}, {"species": "SbCl2", "name": "antimony dichloride", "formula": "Cl2Sb", "spin": "doublet", "⟨S²⟩_in_ωB97M-V": 0.754, "starts_relaxed": {"by the learned potential": 8, "by DFT, until clearly higher": 3}, "in_PBE0-D3(BJ)": {"bonds_to_the_centre": [{"ligand": "Cl", "count": 2, "distances_Å": {"Sb–Cl": 2.336}, "bond_order": 0.94, "relaxed_force_constant_N_per_m": 220, "ligand's_intrinsic_charge_e": -0.35}], "angles_degrees": {"Cl–Sb–Cl": [98]}, "centre's_charge_e": {"intrinsic": 0.7, "Bader": 1.08}, "centre's_intrinsic_spin_population": 0.9, "dipole_moment_D": 2.43, "highest_filled_level_eV": -6.36, "orbital_gap_eV": 3.0, "zero_point_energy_kJ_per_mol": 5.2, "entropy_at_298_K_J_per_mol_K": 310, "strongest_harmonic_infrared_bands_[cm⁻¹,km/mol]": [[126, 2], [361, 79], [379, 32]], "atoms_Å": "Sb 0.000 0.000 0.000; Cl 1.176 -1.853 0.801; Cl -2.117 -0.566 0.812"}}, {"species": "NH2", "name": "aminyl radical", "formula": "H2N", "smiles": "[NH2]", "spin": "doublet", "⟨S²⟩_in_ωB97M-V": 0.753}], "run_times": ["search over shapes, conformers and spins, with the learned potential OrbMol-v2, 3 runs (3 to 6 atoms): 13 to 29 s each on 4 vCPUs (AMD EPYC).", "PBE0-D3(BJ) relaxations and vibrations, in the DFT code, 3 runs (3 to 6 atoms): 11 to 165 s each on 4 vCPUs (AMD EPYC).", "single points in four functionals, with PBE0's charges and bond orders, in the DFT code, 3 runs (3 to 6 atoms): 13 to 49 s each on 4 vCPUs (AMD EPYC).", "PBE0 single points without and with spin–orbit coupling, in the DFT code, 3 runs (3 to 6 atoms): 6 to 18 s each on 4 vCPUs (AMD EPYC).", "CCSD(T) in a triple-zeta basis, and MP2 in a quadruple-zeta one, in the DFT code, 2 runs (3 to 6 atoms): 17 to 25 s each on 8 vCPUs (AMD EPYC).", "CCSD(T) in a triple-zeta basis, and MP2 in a quadruple-zeta one, in the DFT code (3 atoms): 6 s on 4 vCPUs (AMD EPYC).", "PBE0-D3(BJ) single points of the two unrelaxed fragments, in the DFT code (3 atoms): 8 s on 4 vCPUs (AMD EPYC)."]}